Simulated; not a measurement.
{"formula": "Ag12ZnAl6", "space_group": "R-3", "property": "electric field gradients and quadrupole couplings", "method": {"name": "r²SCAN", "program": "dft", "known_error": "In our tests on 74 crystals, 83 quadrupole couplings of various elements lay typically 10% from the measured ones, and within 25% four times in five, though small ones can be far off."}, "notes": ["The gradients are for atoms at rest. Vzz is the tensor's principal value of largest size. A coupling is the size of eQVzz/h, for the isotope's tabulated quadrupole moment Q (Stone, IAEA, INDC(NDS)-0833, 2021). A site's number counts its element's sites in the structure's order."], "caution": "Some of these results are doubtful; see the notes after them.", "values": {"sites": {"Ag1": {"Vzz_1e21_V_per_m2": -2.31, "asymmetry": 0.45}, "Ag2": {"Vzz_1e21_V_per_m2": -1.13, "asymmetry": 0.93}, "Zn": {"Vzz_1e21_V_per_m2": -0.88, "asymmetry": 0.0, "isotope": "67Zn", "quadrupole_coupling_size_MHz": 2.6, "highest_NQR_line_MHz": 0.779}, "Al": {"Vzz_1e21_V_per_m2": -0.31, "asymmetry": 0.92, "Vzz_axis": "at 34° to its shortest bond (to Ag)", "isotope": "27Al", "quadrupole_coupling_size_MHz": 1.1, "highest_NQR_line_MHz": 0.296}}}, "structure": {"cell": {"a": 12.422, "c": 6.995}, "sites": [["Ag", "18f", 0.0114, 0.1387, 0.6668], ["Ag", "18f", 0.0667, 0.5646, 0.6703], ["Zn", "3a", 0, 0, 0], ["Al", "18f", 0.0326, 0.2775, 0.329]], "relaxed_in": "r²SCAN", "starting_structure": "a calculated one from the Alexandria database"}, "ground_state": {"method": "r²SCAN", "program": "dft", "energy_above_hull_meV_per_atom": 32, "magnetic_order": "none"}, "notes_on_the_results": {"notes": ["At Al, a coarser mesh of k-points changes the gradient by 7%.", "By Löwdin's projections, Al's p orbital along the axis of Vzz holds 0.93 electrons, and the two across it 0.87 each on average. These counts move charge from anions to cations, so they compare only between sites with like neighbours, and to about 0.03 electron. In our tests an imbalance of under 0.2 electron followed the gradient poorly.", "At Ag1, Ag2 and Zn, a coarser mesh of k-points may change the gradient by up to a quarter, or by 0.04 × 10²¹ V/m² where it is small.", "Where the asymmetry is near 1, Vzz's sign and axis say little."]}, "run_times": {"this_property": ["r²SCAN single point with electric field gradients, 2 runs (19 atoms): 19 s (7×7×7 k-mesh) and 31 s (625 k-points) on 16 vCPUs.", "r²SCAN single point (19 atoms, 7×7×7 k-mesh): 16 s on 16 vCPUs (AMD EPYC).", "Together these used 18 vCPU-minutes."]}}